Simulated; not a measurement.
{"formula": "K2ZrBr2Cl4", "space_group": "C2/m", "property": "electric field gradients and quadrupole couplings", "method": {"name": "r²SCAN+rVV10", "program": "dft", "known_error": "In our tests on 74 crystals, 83 quadrupole couplings of various elements lay typically 10% from the measured ones, and within 25% four times in five, though small ones can be far off."}, "notes": ["The gradients are for atoms at rest. Vzz is the tensor's principal value of largest size. A coupling is the size of eQVzz/h, for the isotope's tabulated quadrupole moment Q (Stone, IAEA, INDC(NDS)-0833, 2021).", "The remaining notes are on the crystal's structure and ground state.", "The gap of a halide in r²SCAN+rVV10 is typically 25 to 35% too narrow, by our tests."], "caution": "Some of these results are doubtful; see the notes after them.", "values": {"sites": {"K": {"Vzz_1e21_V_per_m2": 0.33, "asymmetry": 0.93, "isotope": "39K", "quadrupole_coupling_size_MHz": 0.48, "highest_NQR_line_MHz": 0.273}, "Zr": {"Vzz_1e21_V_per_m2": 3.72, "asymmetry": 0.24, "isotope": "91Zr", "quadrupole_coupling_size_MHz": 15.8, "highest_NQR_line_MHz": 4.7}, "Br": {"Vzz_1e21_V_per_m2": 10.6, "asymmetry": 0.14, "isotope": "79Br", "quadrupole_coupling_size_MHz": 79.3, "highest_NQR_line_MHz": 39.8}, "Cl": {"Vzz_1e21_V_per_m2": 4.07, "asymmetry": 0.05, "Vzz_axis": "towards a neighbouring Zr", "isotope": "35Cl", "quadrupole_coupling_size_MHz": 8.03, "highest_NQR_line_MHz": 4.02}}}, "structure": {"cell": {"a": 12.543, "b": 7.05, "c": 7.221, "beta": 125.03}, "sites": [["K", "4i", 0.2465, 0, 0.7728], ["Zr", "2a", 0, 0, 0], ["Br", "4i", 0.2514, 0, 0.3231], ["Cl", "8j", 0.036, 0.2457, 0.798]], "relaxed_in": "r²SCAN+rVV10", "starting_structure": "a calculated one, made by putting other elements into a structure from the Materials Project or the Crystallography Open Database and relaxing it with the learned potential PET-OMat"}, "ground_state": {"method": "r²SCAN+rVV10", "program": "dft", "energy_above_hull_meV_per_atom": 7, "magnetic_order": "none"}, "notes_on_the_results": {"notes": ["Among the atoms of Cl, Vzz lies along 2 different directions.", "By Löwdin's projections, Cl's p orbital along the axis of Vzz holds 1.77 electrons, and the two across it 1.87 each on average. These counts move charge from anions to cations, so they compare only between sites with like neighbours, and to about 0.03 electron. In our tests an imbalance of under 0.2 electron followed the gradient poorly.", "Where the asymmetry is near 1, Vzz's sign and axis say little."]}, "run_times": {"this_property": ["r²SCAN+rVV10 single point with electric field gradients (9 atoms, 144 k-points): 8 s on 4 vCPUs (AMD EPYC).", "r²SCAN+rVV10 single point (9 atoms, 144 k-points): 12 s on 4 vCPUs (AMD EPYC).", "Together these used 80 vCPU-seconds."]}}